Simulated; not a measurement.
{"property": "formation energy and charge levels of a defect in a 2D semiconductor or insulator", "host": "monolayer GaS (GaSe type)", "formula": "GaS", "defect": "an adatom of Pd", "symbol": "Pd_ad", "series": ["Adatoms on monolayer GaS, with what is put in changing", "Monolayers with Pd as an adatom, with the host changing"], "method": "Plane-wave PAW DFT in our DFT code, on a free-standing monolayer that repeats only in its plane, with no symmetry and no vibrations. r²SCAN+rVV10 made 97 rough relaxations in a cell of 48 sites at one k-point, from different sites, remade bonds, random moves and net spins, and from the lowest neutral shapes among 120 relaxations in the learned potential PET-MAD and in another. r²SCAN+rVV10 relaxed the lowest few at each charge in the main cell of 144 sites at Γ, and HSE06, which has no dispersion here, relaxed the lowest few of those, and each charge's shape at the next. r²SCAN+rVV10 also tried HSE06's lowest. rev-vdW-DF2 relaxed only r²SCAN+rVV10's lowest, or failing that HSE06's. Each of these three functionals has its own lattice, which is held. Forces were brought under 0.025 eV/Å. The charges from −2 to +2 were tried. The screened hybrid is a single point on HSE06's structure. It is r²SCAN with a share of exact exchange that follows the sheet's calculated screening, from 15% at short range to 100% at long range. Spin–orbit coupling is only in the values that name it, which are single points with any moment along the normal. Each listed charge's lowest state in the main cell was tested by our DFT code's search for lower electronic states. A charged cell is corrected to a lone defect by our own form of the dielectric-slab correction (after Komsa and others, Phys. Rev. X 4, 031044), with r²SCAN+rVV10's static polarisabilities and the far atoms' potentials.", "lab_check_and_known_error": "This kind missed its lab check for levels, sites and ionisation energies, and passed it for the type of doping. The levels were measured by tunnelling in Mo and W dichalcogenides on substrates, while these sheets are free, and are themselves uncertain by 0.1 to 0.35 eV. With spin–orbit shifts added, HSE06's one-electron levels missed 21 measured depths by 0.30 eV on average (14% of the gap, against a mark of 10%), mostly by being shallower, and ordered 87% of clearly different pairs rightly. Its charge transition levels missed 12 by 0.29 eV (15%), the screened hybrid's by 0.27 (14%), and both ordered only 55% rightly. HSE06 had the measured type of doping in 24 of 26 cases, and the site, shape or spin in 10 of 14, some of them measured on thicker crystals, and two hosts' ionisation energies missed by 3% on average. Before doubtful measurements were set aside those were 25 of 29, 10 of 15 and, for three hosts, 6%. No formation energy was checked against a measurement. In r²SCAN+rVV10, and mostly in Mo and W dichalcogenides, a cell about twice as large moved formation energies and levels by 0.02 eV on average (under 1% of the mean energy or gap), though a shallow carrier's can move by 0.2. In that functional VASP repeated 49 formation energies to 0.02 eV on average (0.7% of their mean size), and 99 levels to under 0.01 eV (0.3% of the gap). In 59 cases from across this kind, a search with three times the starts found an HSE06 state that was over 0.1 eV lower (4% of a typical gap) at 10 of 195 charges, by up to 0.85 eV, though at none in a Mo or W dichalcogenide.", "definitions": "A defect counts as named while its guests stay near their sites and no other atom leaves its own by most of a bond. Other defects of the same atoms, such as swaps, weren't searched in full. Charge transition levels are thermodynamic, between the lowest shapes and spins found at each charge, and include the weakly screened energy of charging a sheet in vacuum. Of the band gaps, only the screened hybrid's and G₀W₀'s have that energy too, so a level just beyond another method's edge (a negative depth) can be inside a free sheet's gap. The screened hybrid's depths can be a few tenths of an eV too large, as its gap is mostly wider than G₀W₀'s and lacks spin–orbit coupling. A substrate or a dielectric would narrow the gap, and make donors and acceptors shallower. A carrier spreads over the cell if its mean weight on the outer half of the atoms is over 60% of that on all. A charge that is only such a carrier isn't counted, and a method that doesn't hold a charge has no value for its levels. A defect that is positive at mid-gap acts as a donor, and one that is negative as an acceptor, while a neutral one may still be a deep trap. There two charges are given where a level lies within 0.1 eV, and a neutral defect's spread carrier counts as given up. The screening length is 2π times the in-plane polarisability. One-electron levels are Kohn–Sham eigenvalues above that method's valence band, aligned by the far atoms with no charge correction. They're among the ten bands on either side of the last filled one, less those that spread over the cell. Without spin or spin–orbit coupling each holds two electrons. HSE06's solid reservoirs have r²SCAN+rVV10's cells, which are scaled to its own minimum unless they hold layers, chains or molecules. In a limit that is rich in one of the host's elements, the monolayer sets the other's, and no further compound is considered. A method in which the monolayer is unstable against its elements has no such limits. Heights count from the bent sheet, and nearest atoms are in Å from the defect's middle, with z along the normal. Moments are Hirshfeld's. A small v is a vacancy.", "notes": ["HSE06 suits metals poorly, so its formation energies that rest on metallic Pd are less sure, though the levels don't rest on that. In HSE06, r²SCAN+rVV10 and rev-vdW-DF2 that metal has a cohesion of about 3.0, 4.4 and 4.0 eV an atom.", "Pd_ad(0) is counted, in r²SCAN+rVV10 and the runs that start from it, with another shape. There: One Pd lies 0.77 Å beyond the sheet's outer plane of atoms, in a hollow, with 2 S at 2.23 and 2.32 Å and 2 Ga at 2.32 and 3.07 Å. Of the host's atoms, these have drawn apart: Ga–S from 2.33 to 3.30 Å.", "Pd_ad(-2) fits the model of its charge poorly, so its correction is less sure.", "At the charge +2, HSE06 didn't hold a further hole at the defect."], "host_values": {"lattice_constants_Å": {"HSE06": [3.598], "r²SCAN+rVV10": [3.577], "rev-vdW-DF2": [3.61]}, "bonds_in_HSE06_Å": {"Ga–S": [2.33], "Ga–Ga": [2.46]}, "band_gap_eV": {"HSE06": 3.24, "screened hybrid": 4.29, "r²SCAN+rVV10": 2.81, "rev-vdW-DF2": 2.43, "r²SCAN+rVV10 with spin–orbit coupling": 2.8, "G₀W₀ from r²SCAN, on HSE06's structure": 4.25}, "valence_band_from_the_vacuum_eV": {"HSE06": -6.78, "screened hybrid": -7.34, "r²SCAN+rVV10": -6.49, "rev-vdW-DF2": -6.45, "r²SCAN+rVV10 with spin–orbit coupling": -6.49}, "static_screening_length_in_r²SCAN+rVV10_Å": 32.8, "carriers_trapped_by_the_perfect_sheet": {"about": "In the same cells and methods, the sheet with no defect was searched for a pair of holes or of electrons that traps itself, from joined atoms and broken bonds, and in HSE06 for a single carrier, from a few distortions. A positive depth means that they are lower trapped than in the band, and a negative one that the state is metastable. No barrier to trapping was calculated, and none of this was checked against a measurement.", "states": [{"carriers": "two electrons", "structure_in_HSE06": "Of the host's atoms, these have drawn together: Ga–Ga from 4.36 to 2.71 Å. Of the host's atoms, these have drawn apart: Ga–S from 2.33 to 3.26 Å and Ga–S from 2.33 to 3.27 Å.", "transition": "(0/-2)", "below_the_conduction_band_eV": {"HSE06": -0.64, "screened hybrid": -0.13, "r²SCAN+rVV10": -0.77}}, {"carriers": "a hole", "structure_in_HSE06": "No bond is made or broken. The largest moment is 0.12 μB, on Ga.", "transition": "(+1/0)", "above_the_valence_band_eV": {"HSE06": -0.27, "screened hybrid": 0.25}}, {"carriers": "two holes", "structure_in_HSE06": "Of the host's atoms, these have drawn apart: Ga–Ga from 2.46 to 4.32 Å.", "transition": "(+2/0)", "above_the_valence_band_eV": {"HSE06": -0.43, "screened hybrid": 0.01, "r²SCAN+rVV10": -0.83}}]}, "formation_energy_eV_per_formula_unit": {"HSE06": -1.55, "r²SCAN+rVV10": -1.46, "rev-vdW-DF2": -1.28}}, "formation_energy_when_neutral_eV": {"caution": "Some of these results are doubtful; see the notes after them.", "from fcc Pd": {"HSE06": 1.45, "r²SCAN+rVV10": 2.14, "rev-vdW-DF2": 1.9}, "notes_on_the_results": {"caution": ["At the charge 0, r²SCAN+rVV10 has another shape or spin than HSE06, and rev-vdW-DF2 starts from that."]}}, "energy_released_as_the_free_neutral_atom_joins_the_sheet_eV": {"HSE06": 1.51, "r²SCAN+rVV10": 2.29, "rev-vdW-DF2": 2.12}, "charge_with_the_Fermi_level_at_mid_gap": {"HSE06": "0", "screened hybrid": "0", "r²SCAN+rVV10": "0", "rev-vdW-DF2": "0"}, "charges_stable_within_the_gap": {"HSE06": [1, 0, -1], "screened hybrid": [1, 0, -1, -2]}, "charge_transition_levels": [{"transition": "(+1/0)", "caution": "Some of these results are doubtful; see the notes after them.", "from_the_vacuum_eV": {"HSE06": -6.13, "screened hybrid": -6.24, "r²SCAN+rVV10": -6.23, "rev-vdW-DF2": -6.42, "r²SCAN+rVV10 with spin–orbit coupling": -6.23}, "above_the_valence_band_eV": {"HSE06": 0.65, "screened hybrid": 1.1, "r²SCAN+rVV10": 0.26, "rev-vdW-DF2": 0.02, "r²SCAN+rVV10 with spin–orbit coupling": 0.26}, "below_the_conduction_band_eV": {"HSE06": 2.59, "screened hybrid": 3.19, "r²SCAN+rVV10": 2.54, "rev-vdW-DF2": 2.41, "r²SCAN+rVV10 with spin–orbit coupling": 2.54}, "notes_on_the_results": {"caution": ["At the charge 0, r²SCAN+rVV10 has another shape or spin than HSE06, and rev-vdW-DF2 starts from that."]}}, {"transition": "(0/-1)", "caution": "Some of these results are doubtful; see the notes after them.", "from_the_vacuum_eV": {"HSE06": -3.86, "screened hybrid": -3.97, "r²SCAN+rVV10": -4.04, "rev-vdW-DF2": -4.2, "r²SCAN+rVV10 with spin–orbit coupling": -4.04}, "above_the_valence_band_eV": {"HSE06": 2.91, "screened hybrid": 3.37, "r²SCAN+rVV10": 2.46, "rev-vdW-DF2": 2.24, "r²SCAN+rVV10 with spin–orbit coupling": 2.45}, "below_the_conduction_band_eV": {"HSE06": 0.33, "screened hybrid": 0.93, "r²SCAN+rVV10": 0.35, "rev-vdW-DF2": 0.19, "r²SCAN+rVV10 with spin–orbit coupling": 0.35}, "notes_on_the_results": {"caution": ["At the charge 0, r²SCAN+rVV10 has another shape or spin than HSE06, and rev-vdW-DF2 starts from that. At the charge -1 the same atoms were 0.8 eV lower as another defect, in r²SCAN+rVV10's rough search, which isn't counted."]}}, {"transition": "(-1/-2)", "caution": "Some of these results are doubtful; see the notes after them.", "from_the_vacuum_eV": {"HSE06": -3.33, "screened hybrid": -3.36, "r²SCAN+rVV10": -3.35, "rev-vdW-DF2": -3.6, "r²SCAN+rVV10 with spin–orbit coupling": -3.36}, "above_the_valence_band_eV": {"HSE06": 3.44, "screened hybrid": 3.98, "r²SCAN+rVV10": 3.14, "rev-vdW-DF2": 2.84, "r²SCAN+rVV10 with spin–orbit coupling": 3.13}, "below_the_conduction_band_eV": {"HSE06": -0.2, "screened hybrid": 0.32, "r²SCAN+rVV10": -0.33, "rev-vdW-DF2": -0.41, "r²SCAN+rVV10 with spin–orbit coupling": -0.33}, "notes_on_the_results": {"caution": ["At the charge -1 the same atoms were 0.8 eV lower as another defect, in r²SCAN+rVV10's rough search, which isn't counted."]}}], "agreement_of_the_methods": "HSE06, r²SCAN+rVV10 and rev-vdW-DF2 agree on the sign of the formation energy from the elements, and span 0.69 eV, or 32% of the largest. HSE06, screened hybrid, r²SCAN+rVV10 and rev-vdW-DF2 agree on its charge at mid-gap. From the vacuum, the 4 functionals' (+1/0) levels span 0.29 eV, or 9% of HSE06's gap. From the vacuum, the 4 functionals' (0/-1) levels span 0.34 eV, or 11% of HSE06's gap. From the vacuum, the 4 functionals' (-1/-2) levels span 0.27 eV, or 8% of HSE06's gap.", "states": [{"charge": 1, "method": "HSE06", "net_spin_μB": 1, "structure": "One Pd lies 1.65 Å beyond the sheet's outer plane of atoms, bridging two atoms, with 2 S at 2.41 Å and 1 Ga at 3.08 Å.", "largest_moments_μB": ["Pd 0.72", "S 0.08", "S 0.08"], "Bader_charges_e": ["Pd +0.45"], "one_electron_levels_in_the_gap_eV": {"HSE06": ["2.99: up, empty, 42% on Ga, 29% on Pd, 29% on S", "1.31: down, empty, 66% on Pd, 21% on S, 13% on Ga", "3.08: down, empty, 52% on Ga, 34% on S, 14% on Pd"], "r²SCAN+rVV10 with spin–orbit coupling": ["0.56: empty", "2.57: empty", "2.65: empty", "2.68: empty"]}, "charge_correction_eV": 0.88, "nearest_atoms": ["Pd 0.00 0.00 3.88", "S -1.71 0.00 2.18", "S 1.71 0.00 2.18", "Ga 0.00 1.15 1.02", "S 0.00 -3.12 2.27", "S 0.00 3.12 2.24"]}, {"charge": 0, "method": "HSE06", "net_spin_μB": 0, "structure": "One Pd lies 1.24 Å beyond the sheet's outer plane of atoms, in a hollow, with 2 S at 2.34 Å and 1 Ga at 2.42 Å.", "Bader_charges_e": ["Pd +0.02"], "one_electron_levels_in_the_gap_eV": {"HSE06": ["0.04: filled, 53% on S, 29% on Ga, 18% on Pd", "0.30: filled, 46% on S, 33% on Pd, 21% on Ga", "0.43: filled, 59% on Pd, 28% on S, 12% on Ga"], "r²SCAN+rVV10 with spin–orbit coupling": ["0.14 (×2): filled", "0.29 (×2): filled", "2.61 (×2): empty"]}, "nearest_atoms": ["Pd 0.00 0.00 3.58", "S 1.98 -0.24 2.35", "S -1.98 -0.24 2.35", "Ga 0.00 0.87 1.33", "S 0.00 3.01 2.32", "S 0.00 -3.28 2.32"], "next_states_found": [{"higher_by_eV": {"HSE06": 0.04}, "net_spin_μB": 0, "structure": "One Pd lies 0.85 Å beyond the sheet's outer plane of atoms, in a hollow, with 2 S at 2.24 and 2.33 Å and 1 Ga at 2.33 Å. Of the host's atoms, these have drawn apart: Ga–S from 2.33 to 3.20 Å."}]}, {"charge": -1, "method": "HSE06", "net_spin_μB": 1, "structure": "One Pd lies 0.39 Å beyond the sheet's outer plane of atoms, in a hollow, with 2 S at 2.26 and 2.28 Å and 3 Ga at 2.36, 2.94 and 3.05 Å. Of the host's atoms, these have drawn apart: Ga–S from 2.33 to 3.07 Å and Ga–S from 2.33 to 3.55 Å. The sheet bends by 0.1 Å across the cell.", "largest_moments_μB": ["Ga 0.30", "Ga 0.10", "Ga 0.09", "S 0.07", "S 0.06", "Ga 0.05"], "Bader_charges_e": ["Pd -0.10"], "one_electron_levels_in_the_gap_eV": {"HSE06": ["0.05: up, filled, 63% on S, 34% on Ga", "0.11: up, filled, 57% on S, 29% on Ga, 14% on Pd", "0.26: up, filled, 40% on S, 34% on Pd, 26% on Ga", "1.88: up, filled, 64% on Ga, 34% on S", "0.06: down, filled, 63% on S, 35% on Ga", "0.14: down, filled, 57% on S, 29% on Ga, 15% on Pd", "0.30: down, filled, 39% on S, 34% on Pd, 27% on Ga", "2.90: down, empty, 64% on Ga, 35% on S"], "r²SCAN+rVV10 with spin–orbit coupling": ["0.02 (×2): filled", "0.06 (×3): filled", "0.09: filled", "0.21 (×2): filled", "0.34 (×2): filled", "1.67: filled", "2.42: empty"]}, "charge_correction_eV": 0.77, "nearest_atoms": ["Pd 0.00 0.00 2.82", "S -2.26 -0.15 2.89", "S 2.27 -0.08 2.72", "Ga -0.43 1.52 1.06", "Ga -1.77 -1.92 1.48", "Ga 1.90 -1.93 1.42", "S 0.08 -3.09 2.39", "S 0.07 3.40 2.37"]}, {"charge": -2, "method": "HSE06", "net_spin_μB": 0, "structure": "One Pd lies 0.40 Å beyond the sheet's outer plane of atoms, in a hollow, with 2 S at 2.27 and 2.29 Å and 3 Ga at 2.40, 2.89 and 3.01 Å. Of the host's atoms, these have drawn together: Ga–Ga from 3.60 to 2.49 Å. Of the host's atoms, these have drawn apart: Ga–S from 2.33 to 3.08 Å, Ga–S from 2.33 to 3.19 Å and Ga–S from 2.33 to 3.55 Å. The sheet bends by 0.1 Å across the cell.", "Bader_charges_e": ["Pd -0.12"], "one_electron_levels_in_the_gap_eV": {"HSE06": ["0.07: filled, 57% on S, 32% on Ga, 11% on Pd", "0.15: filled, 62% on S, 32% on Ga, 7% on Pd", "0.20: filled, 55% on S, 30% on Ga, 15% on Pd", "0.26: filled, 57% on S, 28% on Ga, 15% on Pd", "0.50: filled, 38% on Pd, 38% on S, 25% on Ga", "1.68: filled, 62% on Ga, 36% on S"], "r²SCAN+rVV10 with spin–orbit coupling": ["0.02 (×4): filled", "0.14 (×2): filled", "0.21 (×2): filled", "0.24 (×2): filled", "0.42 (×2): filled", "0.56 (×2): filled", "1.59 (×2): filled"]}, "charge_correction_eV": 3.1, "nearest_atoms": ["Pd 0.00 0.00 2.82", "S 2.27 -0.04 2.73", "S -2.28 -0.17 2.97", "Ga -0.41 1.59 1.07", "Ga -1.77 -1.87 1.52", "Ga 1.88 -1.88 1.42", "S 0.10 -3.08 2.40", "S 0.14 3.46 2.39", "Ga -2.88 1.36 1.29"]}], "lowest_neutral_shapes_of_the_search": [{"method": "r²SCAN+rVV10, roughly, in the small cell", "above_the_lowest_eV": 0.0, "net_spin_μB": 0, "structure": "One Pd lies 1.19 Å beyond the sheet's outer plane of atoms, in a hollow, with 2 S at 2.31 Å and 1 Ga at 2.41 Å."}, {"method": "r²SCAN+rVV10, roughly, in the small cell", "above_the_lowest_eV": 0.02, "net_spin_μB": 0, "structure": "One Pd lies 0.82 Å beyond the sheet's outer plane of atoms, in a hollow, with 2 S at 2.23 and 2.32 Å and 1 Ga at 2.33 Å. Of the host's atoms, these have drawn apart: Ga–S from 2.33 to 3.22 Å."}, {"method": "r²SCAN+rVV10, roughly, in the small cell", "above_the_lowest_eV": 0.03, "net_spin_μB": 0, "structure": "One Pd lies 1.27 Å beyond the sheet's outer plane of atoms, in line with a site of Ga along the normal, with 1 Ga at 2.42 Å and 3 S at 2.46 and 2.48 (×2) Å."}, {"method": "r²SCAN+rVV10, roughly, in the small cell", "above_the_lowest_eV": 0.03, "net_spin_μB": 0, "structure": "One Pd lies 0.30 Å beyond the sheet's outer plane of atoms, in a hollow, with 3 S at 2.25, 2.33 and 2.64 Å and 3 Ga at 2.33, 2.60 and 2.80 Å. Of the host's atoms, these have drawn apart: Ga–S from 2.33 to 3.28 Å."}], "run_times": ["r²SCAN+rVV10 single point in our DFT code (48 atoms): 14 s on 4 vCPUs (AMD EPYC).", "r²SCAN+rVV10 rough relaxations of the search, up to eight in turn, in our DFT code, 17 runs (49 atoms): 99 to 1,788 s each on 4 vCPUs (AMD EPYC 9755).", "relaxations with a learned potential, and not DFT (49 atoms): 8 s on one shared H100.", "relaxations with the learned potential PET-MAD, and not DFT (49 atoms): 97 s on 16 vCPUs (AMD EPYC).", "r²SCAN+rVV10 single point in our DFT code, 6 runs (144 to 145 atoms): 38 to 183 s each on 16 vCPUs (AMD EPYC, AMD EPYC 9755, Intel Xeon 6975P-C, Intel Xeon Platinum 8124M).", "r²SCAN+rVV10 relaxation in our DFT code, 9 runs (145 atoms): 128 to 547 s each on 16 vCPUs (AMD EPYC 9755, Intel Xeon 6975P-C).", "HSE06 single point in our DFT code (144 atoms): 14 s on one H200.", "HSE06 relaxation in our DFT code, 15 runs (145 atoms): 15 to 29 s each on one H100.", "HSE06 search for a lower electronic state in our DFT code, 6 runs (145 atoms): 38 to 98 s each on one H100.", "r²SCAN+rVV10 search for a lower electronic state in our DFT code, 5 runs (145 atoms): 339 to 461 s each on 16 vCPUs (AMD EPYC 9755, Intel Xeon 6975P-C, Intel Xeon Platinum 8488C).", "screened hybrid single point in our DFT code (144 atoms): 35 s on one H200.", "screened hybrid single point with a search for a lower electronic state in our DFT code, 4 runs (145 atoms): 54 to 124 s each on one H100.", "rev-vdW-DF2 single point in our DFT code (144 atoms): 43 s on 16 vCPUs (AMD EPYC).", "rev-vdW-DF2 relaxation with a search for a lower electronic state in our DFT code, 4 runs (145 atoms): 157 to 372 s each on 16 vCPUs (AMD EPYC 9755, Intel Xeon 6975P-C).", "r²SCAN+rVV10 spin–orbit single point in our DFT code (144 atoms): 12 s on one H200.", "r²SCAN+rVV10 spin–orbit single point with a search for a lower electronic state in our DFT code, 4 runs (145 atoms): 22 to 38 s each on one H100."]}